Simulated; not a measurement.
{"formula": "SrBiAs", "space_group": "Cmcm", "property": "orbital make-up of the electronic states", "method": {"name": "r²SCAN+rVV10, with Löwdin's projections of the states", "program": "our DFT code", "known_error": "In our tests on 61 crystals, our DFT code and VASP agreed within 0.05 eV on a centre and 1 point on a share nine times in ten, but another choice of orbitals often changes a share by 10 to 60% of itself, and typically moves a centre by 0.1 eV, or by 0.3 for an early metal's d and 0.7 for a metal's p."}, "notes": ["Our DFT code projects the states on free atoms' orbitals, made orthogonal by Löwdin's method, and our own script averages over energy, so counts and shares are approximate.", "A shell's centre is the mean energy of the middle 80% of its filled states, over all its element's atoms, and its marks are the means around their 10% and 90% points. Its count includes its share of the bonds, so a formally empty shell has one too.", "Energies are from the Fermi level, and states are counted down to −17 eV. A shell may have gaps between its marks, so its centre is a mean and needn't be a level. Weight in a distant band can pull a mark far out, and the centre too.", "Densities of states are of both spins, and are converged to about 5%, except beside narrow peaks and in dips. Those at the Fermi level are averaged over about 0.1 eV, so beside a steep edge they take in its tail.", "The rest of the states lies in shells that aren't named, such as most elements' outer s, or in no orbital, as between the atoms. Most metals' empty p shells aren't projected on, so their neighbours' counts and shares take in part of that weight.", "The empty d shell of Sr is projected on for the shares, and not for the counts.", "The d shell of Sr is wide enough to take in part of the neighbours' states, so its weight at the Fermi level can be too high.", "These states are calculated without spin–orbit coupling, which would split Bi 6p."], "values": {"filled_shells": {"Bi 6s": {"electrons_per_atom": 1.8, "centre_eV": -10.62, "lower_mark_eV": -12.4, "upper_mark_eV": -6.7}, "Bi 6p": {"electrons_per_atom": 3.6, "centre_eV": -2.2, "lower_mark_eV": -5.8, "upper_mark_eV": -0.6}, "As 4s": {"electrons_per_atom": 1.8, "centre_eV": -10.69, "lower_mark_eV": -12.7, "upper_mark_eV": -6.0}, "As 4p": {"electrons_per_atom": 4.0, "centre_eV": -2.79, "lower_mark_eV": -5.8, "upper_mark_eV": -0.9}}, "states_at_the_fermi_level_per_eV_per_atom": 0.41, "mean_states_per_eV_per_atom_in_ranges_from_the_fermi_level": {"−1.5 to 0 eV": 0.57, "−0.3 to 0 eV": 0.35, "0 to 0.3 eV": 0.29, "0 to 1.5 eV": 0.28}, "shares_at_the_fermi_level_percent": {"Bi 6p": 42, "As 4p": 30, "Sr 4d": 19, "Bi 6s": 3, "As 4s": 2, "the rest": 3}, "states_at_the_fermi_level_per_eV_per_atom_of_its_element": {"Sr 4d": 0.24, "Bi 6s": 0.037, "Bi 6p": 0.53, "As 4s": 0.03, "As 4p": 0.37}}, "structure": {"cell": {"a": 4.531, "b": 18.227, "c": 4.362}, "sites": [["Sr", "4c", 0, 0.0955, 0.25], ["Bi", "4c", 0, 0.7448, 0.25], ["As", "4c", 0, 0.4626, 0.25]], "relaxed_in": "r²SCAN+rVV10", "starting_structure": "a calculated one from the Alexandria database"}, "ground_state": {"method": "r²SCAN+rVV10", "program": "our DFT code", "energy_above_hull_meV_per_atom": 43, "magnetic_order": "none"}, "notes_on_the_results": {"notes": ["Within 1.5 eV of the Fermi level the density of states, per eV and atom and averaged over about 0.1 eV, is highest (0.80) at −1.40 eV. Within 1.5 eV of the Fermi level it is lowest (0.22) at +1.00 eV.", "The remaining notes are on the crystal's structure and ground state.", "Another structure of this formula, one from Alexandria in space group Cmcm, which starts out like the crystal and relaxes to a lower minimum, lies 5 meV per atom below the crystal."]}, "run_times": {"this_property": ["Our DFT code, r²SCAN+rVV10 single point with density of states, 2 runs (6 atoms, 8×8×8 k-mesh, 15×15×15 k-mesh for the density of states): 30 to 31 s each on 16 vCPUs (AMD EPYC).", "Of these, the runs added for the analysis of the shells (methods run: r²SCAN+rVV10) used 8.0 vCPU-minutes.", "Of these, the runs added for the analysis of the Fermi level (methods run: r²SCAN+rVV10) used 8.3 vCPU-minutes.", "A calculation may also rest on runs that weren't added for it."]}}